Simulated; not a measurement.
{"formula": "LiMgAl3H12", "space_group": "P2_1/c", "property": "phonon spectrum", "method": {"name": "harmonic phonons by finite displacements in r²SCAN", "program": "The DFT code for the forces and phonopy 4.13 for the interpolation, with our own scripts for the force constants and sums", "known_error": "In our tests of r²SCAN on insulators without moments, the highest optical frequency at Γ, without any longitudinal shift, was typically 1.3% from the measured one (91 crystals) and the entropy at 298 K 1.2% (62), with nine in ten within about 6 and 4%, but one soft polar mode was 30% too low."}, "notes": ["The force constants are from frozen waves at 8 distinct wavevectors, on a superlattice that is at least 16 Å across.", "The LO–TO splitting is from Born charges and ε∞ found by perturbation theory with r²SCAN.", "The optical frequencies at Γ are without the shift of the longitudinal modes.", "The sums over the modes are given whether or not the crystal survives to each temperature, and leave out anharmonicity and thermal expansion.", "An instability between the calculated wavevectors could be missed, as could a weak one to a uniform strain.", "The Debye temperature is that of a Debye spectrum with the same mean frequency, and can lie far from the usual one, which rests on the sound waves.", "The dispersion's lines are in the reciprocal axes of the conventional cell, and run from Γ up to the wave that doubles the primitive cell. A point with * is interpolated, which is least sure for the lowest branches, and can make a real mode imaginary. At ζ = 0 the longitudinal modes have their shift for that direction. Only the lowest and the highest modes are listed, and … stands for the rest.", "Wavevectors q are in the reciprocal axes of the conventional cell.", "The remaining notes are on the crystal's structure and ground state.", "The gap in r²SCAN is typically 20 to 30% too narrow, by our tests."], "values": {"has_imaginary_modes": false, "highest_frequency_cm-1": 2024, "optical_frequencies_at_gamma_cm-1": [62, 74, 79, 81, 84, 98, 102, 104, 105, 106, 109, 116, 117, 122, 127, 128, 129, 132, 132, 133, 135, 142, 144, 153, 160, 161, 162, 164, 165, 168, 177, 181, 186, 192, 201, 207, 209, 212, 217, 222, 224, 224, 225, 227, 239, 248, 252, 252, 257, 259, 261, 268, 277, 278, 281, 283, 291, 303, 303, 311, 317, 333, 341, 342, 350, 353, 356, 360, 364, 368, 384, 395, 403, 412, 418, 444, 462, 465, 472, 475, 489, 501, 503, 512, 526, 554, 556, 560, 566, 578, 578, 584, 587, 654, 657, 671, 680, 690, 690, 691, 695, 696, 699, 699, 704, 706, 717, 724, 725, 730, 737, 739, 743, 747, 747, 749, 751, 766, 769, 774, 783, 785, 790, 793, 794, 802, 802, 805, 810, 818, 820, 833, 836, 852, 852, 854, 855, 867, 879, 883, 883, 884, 887, 905, 906, 907, 913, 916, 937, 956, 959, 960, 976, 1777, 1782, 1785, 1789, 1804, 1805, 1810, 1816, 1822, 1824, 1827, 1828, 1829, 1831, 1832, 1837, 1838, 1840, 1845, 1847, 1849, 1853, 1854, 1859, 1860, 1870, 1880, 1880, 1881, 1894, 1900, 1905, 1910, 1921, 1925, 1926, 1945, 1949, 1949, 1950, 1957, 1959, 1959, 1964, 2014, 2014, 2016, 2021], "highest_longitudinal_frequency_at_gamma_cm-1": 2024, "frequencies_at_zone_boundary_cm-1": {"q = (0, 0, 1/2)": [43, 43, 45, 45, 57, 57, 89, 89, 97, 97, 106, 106, 110, 110, 114, 114, 121, 121, 123, 123, 132, 132, 135, 135, 144, 144, 157, 157, 163, 163, 166, 166, 169, 169, 182, 182, 201, 201, 209, 209, 212, 212, 218, 218, 227, 227, 238, 238, 248, 248, 258, 258, 262, 262, 268, 268, 285, 285, 288, 288, 304, 304, 317, 317, 335, 335, 347, 347, 358, 358, 358, 358, 369, 369, 400, 400, 417, 417, 456, 456, 463, 463, 485, 485, 502, 502, 518, 518, 558, 558, 571, 571, 576, 576, 583, 583, 657, 657, 677, 677, 689, 689, 692, 692, 700, 700, 708, 708, 718, 718, 730, 730, 731, 731, 737, 737, 750, 750, 755, 755, 770, 770, 778, 778, 786, 786, 794, 794, 805, 805, 815, 815, 832, 832, 840, 840, 854, 854, 855, 855, 878, 878, 884, 884, 886, 886, 909, 909, 910, 910, 933, 933, 958, 958, 976, 976, 1779, 1779, 1788, 1788, 1804, 1804, 1815, 1815, 1822, 1822, 1829, 1829, 1830, 1830, 1832, 1832, 1841, 1841, 1845, 1845, 1855, 1855, 1859, 1859, 1875, 1875, 1881, 1881, 1893, 1893, 1907, 1907, 1915, 1915, 1929, 1929, 1947, 1947, 1949, 1949, 1958, 1958, 1970, 1970, 2015, 2015, 2019, 2019], "q = (0, 1/2, 1/2)": [49, 49, 68, 68, 71, 71, 81, 81, 85, 85, 98, 98, 105, 105, 111, 111, 119, 119, 128, 128, 131, 131, 132, 132, 147, 147, 150, 150, 167, 167, 169, 169, 176, 176, 176, 176, 198, 198, 205, 205, 219, 219, 228, 228, 232, 232, 236, 236, 244, 244, 251, 251, 263, 263, 270, 270, 278, 278, 292, 292, 312, 312, 316, 316, 330, 330, 351, 351, 353, 353, 373, 373, 374, 374, 383, 383, 419, 419, 455, 455, 463, 463, 477, 477, 506, 506, 516, 516, 563, 563, 569, 569, 569, 569, 588, 588, 666, 666, 685, 685, 685, 685, 694, 694, 709, 709, 710, 710, 718, 718, 725, 725, 729, 729, 742, 742, 747, 747, 752, 752, 769, 769, 772, 772, 791, 791, 796, 796, 813, 813, 817, 817, 829, 829, 840, 840, 845, 845, 854, 854, 864, 864, 888, 888, 891, 891, 910, 910, 915, 915, 927, 927, 960, 960, 963, 963, 1783, 1783, 1785, 1785, 1808, 1808, 1816, 1816, 1823, 1823, 1829, 1829, 1831, 1831, 1838, 1838, 1841, 1841, 1845, 1845, 1852, 1852, 1854, 1854, 1870, 1870, 1876, 1876, 1902, 1902, 1906, 1906, 1917, 1917, 1928, 1928, 1947, 1947, 1949, 1949, 1957, 1957, 1966, 1966, 2015, 2015, 2020, 2020], "q = (1/2, 0, 0)": [51, 65, 66, 66, 76, 77, 84, 88, 91, 93, 94, 95, 99, 103, 104, 114, 114, 122, 122, 127, 131, 133, 136, 136, 142, 144, 144, 155, 156, 163, 167, 167, 169, 174, 177, 179, 180, 202, 210, 210, 212, 218, 223, 233, 233, 237, 239, 242, 246, 253, 254, 261, 264, 264, 268, 271, 277, 279, 285, 286, 300, 302, 319, 328, 333, 333, 339, 341, 350, 358, 361, 365, 370, 386, 392, 403, 426, 429, 454, 455, 459, 459, 470, 473, 497, 501, 518, 519, 555, 558, 559, 573, 575, 578, 580, 582, 662, 664, 664, 667, 679, 685, 687, 698, 705, 708, 712, 716, 718, 721, 721, 731, 739, 740, 743, 746, 751, 753, 767, 768, 769, 772, 777, 784, 789, 789, 790, 794, 799, 807, 810, 814, 818, 821, 834, 837, 852, 855, 858, 870, 872, 877, 880, 886, 888, 889, 905, 906, 916, 921, 924, 931, 957, 960, 962, 973, 1783, 1786, 1790, 1796, 1802, 1807, 1807, 1819, 1819, 1823, 1827, 1828, 1830, 1830, 1836, 1837, 1837, 1843, 1846, 1847, 1854, 1854, 1856, 1860, 1860, 1868, 1877, 1884, 1903, 1905, 1909, 1909, 1911, 1916, 1923, 1924, 1945, 1946, 1951, 1958, 1960, 1960, 1961, 1964, 2012, 2014, 2019, 2023], "q = (0, 1/2, 0)": [52, 52, 64, 64, 79, 79, 83, 83, 93, 93, 94, 94, 107, 107, 112, 112, 114, 114, 116, 116, 128, 128, 138, 138, 148, 148, 155, 155, 162, 162, 174, 174, 176, 176, 178, 178, 198, 198, 206, 206, 219, 219, 229, 229, 230, 230, 237, 237, 239, 239, 249, 249, 256, 256, 275, 275, 282, 282, 294, 294, 310, 310, 317, 317, 331, 331, 351, 351, 358, 358, 370, 370, 376, 376, 383, 383, 417, 417, 455, 455, 460, 460, 480, 480, 506, 506, 517, 517, 560, 560, 566, 566, 570, 570, 591, 591, 674, 674, 678, 678, 691, 691, 697, 697, 700, 700, 709, 709, 715, 715, 720, 720, 734, 734, 748, 748, 751, 751, 755, 755, 769, 769, 772, 772, 796, 796, 802, 802, 805, 805, 810, 810, 822, 822, 838, 838, 849, 849, 856, 856, 863, 863, 890, 890, 896, 896, 904, 904, 913, 913, 929, 929, 959, 959, 964, 964, 1782, 1782, 1786, 1786, 1807, 1807, 1818, 1818, 1823, 1823, 1830, 1830, 1834, 1834, 1837, 1837, 1839, 1839, 1848, 1848, 1849, 1849, 1854, 1854, 1870, 1870, 1876, 1876, 1903, 1903, 1906, 1906, 1921, 1921, 1925, 1925, 1948, 1948, 1949, 1949, 1958, 1958, 1964, 1964, 2014, 2014, 2020, 2020], "q = (1/2, 0, 1/2)": [53, 53, 64, 64, 79, 79, 89, 89, 91, 91, 98, 98, 103, 103, 112, 112, 114, 114, 119, 119, 131, 131, 135, 135, 144, 144, 147, 147, 162, 162, 170, 170, 174, 174, 179, 179, 199, 199, 209, 209, 215, 215, 228, 228, 236, 236, 242, 242, 243, 243, 250, 250, 261, 261, 273, 273, 279, 279, 289, 289, 303, 303, 323, 323, 328, 328, 345, 345, 358, 358, 360, 360, 369, 369, 400, 400, 441, 441, 448, 448, 460, 460, 470, 470, 500, 500, 519, 519, 555, 555, 563, 563, 578, 578, 584, 584, 660, 660, 667, 667, 688, 688, 691, 691, 700, 700, 715, 715, 716, 716, 723, 723, 737, 737, 748, 748, 757, 757, 760, 760, 774, 774, 782, 782, 790, 790, 793, 793, 807, 807, 808, 808, 822, 822, 831, 831, 847, 847, 869, 869, 873, 873, 887, 887, 895, 895, 903, 903, 912, 912, 931, 931, 955, 955, 969, 969, 1782, 1782, 1796, 1796, 1804, 1804, 1813, 1813, 1823, 1823, 1826, 1826, 1829, 1829, 1835, 1835, 1843, 1843, 1851, 1851, 1851, 1851, 1858, 1858, 1860, 1860, 1882, 1882, 1904, 1904, 1909, 1909, 1912, 1912, 1928, 1928, 1946, 1946, 1950, 1950, 1959, 1959, 1962, 1962, 2013, 2013, 2022, 2022], "q = (1/2, 1/2, 0)": [56, 56, 66, 66, 71, 71, 82, 82, 91, 91, 94, 94, 99, 99, 102, 102, 120, 120, 128, 128, 132, 132, 136, 136, 140, 140, 155, 155, 159, 159, 171, 171, 174, 174, 175, 175, 194, 194, 214, 214, 215, 215, 227, 227, 239, 239, 240, 240, 248, 248, 256, 256, 266, 266, 273, 273, 275, 275, 291, 291, 302, 302, 311, 311, 328, 328, 337, 337, 359, 359, 368, 368, 384, 384, 391, 391, 427, 427, 449, 449, 461, 461, 466, 466, 505, 505, 509, 509, 557, 557, 566, 566, 572, 572, 586, 586, 664, 664, 676, 676, 688, 688, 691, 691, 708, 708, 711, 711, 716, 716, 723, 723, 744, 744, 746, 746, 748, 748, 763, 763, 773, 773, 783, 783, 786, 786, 798, 798, 805, 805, 812, 812, 824, 824, 831, 831, 850, 850, 867, 867, 869, 869, 876, 876, 898, 898, 906, 906, 917, 917, 925, 925, 960, 960, 964, 964, 1781, 1781, 1798, 1798, 1810, 1810, 1811, 1811, 1824, 1824, 1825, 1825, 1830, 1830, 1831, 1831, 1842, 1842, 1848, 1848, 1854, 1854, 1856, 1856, 1878, 1878, 1880, 1880, 1892, 1892, 1903, 1903, 1916, 1916, 1926, 1926, 1946, 1946, 1953, 1953, 1959, 1959, 1963, 1963, 2012, 2012, 2023, 2023], "q = (1/2, 1/2, 1/2)": [64, 64, 70, 70, 79, 79, 80, 80, 93, 93, 96, 96, 101, 101, 102, 102, 113, 113, 118, 118, 129, 129, 132, 132, 139, 139, 159, 159, 161, 161, 173, 173, 176, 176, 178, 178, 195, 195, 216, 216, 218, 218, 225, 225, 238, 238, 239, 239, 247, 247, 250, 250, 263, 263, 272, 272, 279, 279, 295, 295, 309, 309, 310, 310, 322, 322, 341, 341, 364, 364, 365, 365, 380, 380, 388, 388, 437, 437, 445, 445, 460, 460, 466, 466, 507, 507, 509, 509, 558, 558, 560, 560, 573, 573, 590, 590, 669, 669, 673, 673, 690, 690, 696, 696, 704, 704, 707, 707, 718, 718, 720, 720, 739, 739, 746, 746, 752, 752, 765, 765, 772, 772, 784, 784, 792, 792, 792, 792, 810, 810, 815, 815, 817, 817, 826, 826, 850, 850, 866, 866, 872, 872, 876, 876, 898, 898, 904, 904, 920, 920, 923, 923, 961, 961, 962, 962, 1782, 1782, 1797, 1797, 1808, 1808, 1812, 1812, 1824, 1824, 1825, 1825, 1829, 1829, 1831, 1831, 1845, 1845, 1849, 1849, 1854, 1854, 1855, 1855, 1878, 1878, 1879, 1879, 1892, 1892, 1903, 1903, 1917, 1917, 1927, 1927, 1947, 1947, 1950, 1950, 1959, 1959, 1964, 1964, 2012, 2012, 2022, 2022]}, "dispersion_cm-1": {"(ζ, 0, 0)": {"ζ = 0": [0, 0, 0, 62, 74, 79, 81, 84, 98, 102, 105, 105, 106, 109, 115, 117, 122, 127, "…", 1970, 2013, 2016, 2021, 2021], "ζ = 1/4*": [38, 39, 57, 60, 70, 75, 85, 89, 92, 97, 98, 103, 105, 108, 110, "…", 1967, 2014, 2014, 2020, 2022], "ζ = 1/2": [51, 65, 66, 66, 76, 77, 84, 88, 91, 93, 94, 95, 99, 103, 104, "…", 1964, 2012, 2014, 2019, 2023]}, "(0, ζ, 0)": {"ζ = 0": [0, 0, 0, 62, 74, 79, 81, 84, 99, 102, 104, 105, 106, 109, 116, 117, 122, "…", 1969, 2013, 2014, 2016, 2024], "ζ = 1/4*": [29, 34, 53, 68, 70, 78, 81, 83, 94, 95, 99, 102, 103, 108, 111, "…", 1967, 2014, 2015, 2017, 2023], "ζ = 1/2": [52, 52, 64, 64, 79, 79, 83, 83, 93, 93, 94, 94, 107, 107, 112, 112, 115, 115, 116, 116, 128, 128, 138, 138, 148, 148, 155, 155, 162, 162, "…", 1949, 1949, 1958, 1958, 1964, 1964, 2014, 2014, 2020, 2020]}, "(0, 0, ζ)": {"ζ = 0": [0, 0, 0, 62, 74, 79, 81, 84, 98, 102, 105, 106, 106, 109, 115, 117, 122, "…", 1977, 2013, 2016, 2016, 2021], "ζ = 1/4*": [22, 23, 31, 60, 64, 68, 88, 90, 95, 103, 103, 105, 109, 110, 115, 117, "…", 1975, 2014, 2016, 2017, 2021], "ζ = 1/2": [43, 43, 45, 45, 57, 57, 89, 89, 97, 97, 106, 106, 110, 110, 114, 114, 121, 121, 123, 123, 131, 131, 135, 135, 144, 144, 157, 157, 163, 163, "…", 1949, 1949, 1958, 1958, 1971, 1971, 2015, 2015, 2019, 2019]}}, "density_of_states": {"bin_width_cm-1": 200, "percent_of_modes": [18, 19, 10, 16, 14, 0, 0, 0, 2, 20, 2]}, "mean_frequency_cm-1": 805, "mean_frequency_by_element_cm-1": {"Li": 267, "Mg": 229, "Al": 246, "H": 1038}, "debye_temperature_of_the_mean_frequency_K": 1545, "widest_gap_cm-1": 799, "branch_groups": [{"branches": 76, "range_cm-1": [0, 404], "kinetic_energy_percent": {"Al": 43, "H": 28, "Li": 15, "Mg": 15}}, {"branches": 8, "range_cm-1": [412, 489], "kinetic_energy_percent": {"H": 91}}, {"branches": 4, "range_cm-1": [497, 527], "kinetic_energy_percent": {"H": 94}}, {"branches": 8, "range_cm-1": [553, 592], "kinetic_energy_percent": {"H": 94}}, {"branches": 56, "range_cm-1": [654, 937], "kinetic_energy_percent": {"H": 96}}, {"branches": 4, "range_cm-1": [955, 978], "kinetic_energy_percent": {"H": 97}}, {"branches": 28, "range_cm-1": [1777, 1885], "kinetic_energy_percent": {"H": 97}}, {"branches": 16, "range_cm-1": [1891, 1977], "kinetic_energy_percent": {"H": 98}}, {"branches": 4, "range_cm-1": [2012, 2024], "kinetic_energy_percent": {"H": 99}}], "zero_point_energy_meV_per_atom": 149.8, "vibrational_free_energy_meV_per_atom": {"50 K": 150, "100 K": 149, "200 K": 143, "298 K": 132, "600 K": 75, "1000 K": -43}, "vibrational_entropy_J_per_K_mol_atoms": {"50 K": 1.0, "100 K": 3.3, "200 K": 8.2, "298 K": 12.6, "600 K": 23.2, "1000 K": 33.3}, "isochoric_heat_capacity_J_per_K_mol_atoms": {"50 K": 2.1, "100 K": 5.0, "200 K": 9.3, "298 K": 12.4, "600 K": 18.0, "1000 K": 21.4}, "isochoric_specific_heat_at_298_K_J_per_g_K": 1.7, "mean_on_site_force_constant_N_per_m": {"Li": 35, "Mg": 114, "Al": 275, "H": 87}, "rms_displacement_along_one_axis_at_298_K_Å": {"Li": 0.177, "Mg": 0.142, "Al": 0.148, "H": 0.228}, "rms_displacement_along_one_axis_at_0_K_Å": {"Li": 0.105, "Mg": 0.067, "Al": 0.069, "H": 0.164}, "rms_displacement_by_axis_at_298_K_Å": {"Li": {"a": 0.182, "b": 0.173, "c": 0.175}, "Mg": {"a": 0.14, "b": 0.136, "c": 0.151}, "Al": {"a": 0.145, "b": 0.146, "c": 0.151}, "H": {"a": 0.224, "b": 0.231, "c": 0.225}}}, "structure": {"cell": {"a": 8.278, "b": 8.741, "c": 14.019, "beta": 124.71}, "sites": [["Li", "4e", 0.1305, 0.0281, 0.3806], ["Mg", "4e", 0.3707, 0.0308, 0.1168], ["Al", "4e", 0.0411, 0.7485, 0.0034], ["Al", "4e", 0.2354, 0.1313, 0.8452], ["Al", "4e", 0.4765, 0.6226, 0.8608], ["H", "4e", -0.0014, 0.6253, 0.9072], ["H", "4e", 0.0507, 0.6867, 0.1146], ["H", "4e", 0.0422, 0.0271, 0.7841], ["H", "4e", 0.1261, 0.1204, 0.0623], ["H", "4e", 0.2098, 0.1883, 0.323], ["H", "4e", 0.2452, 0.661, 0.5463], ["H", "4e", 0.2986, 0.073, 0.5461], ["H", "4e", 0.3409, 0.624, 0.9088], ["H", "4e", 0.3609, 0.1039, 0.9856], ["H", "4e", 0.3786, 0.5066, 0.7513], ["H", "4e", 0.3839, 0.0709, 0.8123], ["H", "4e", 0.4786, 0.7123, 0.3078]], "relaxed_in": "r²SCAN", "starting_structure": "a calculated one from the Materials Project"}, "ground_state": {"method": "r²SCAN", "program": "dft", "energy_above_hull_meV_per_atom": 39, "magnetic_order": "none"}, "notes_on_the_results": {"notes": ["The zone's boundary is listed only where a wave doubles the cell. The softest mode there has 62% of its kinetic energy on Al, 21% on Mg and 11% on H. H moves furthest."]}, "run_times": {"this_property": ["r²SCAN single point, 462 runs: from 9 s (68 atoms, 16 k-points) to 69 s (136 atoms, 8 k-points) on 16 vCPUs, summing to 2.6 h.", "r²SCAN DFPT permittivity and Born charges with their ground state (68 atoms, 12 k-points, further k-points of its own for the field's response): 22 s on 16 vCPUs (AMD EPYC).", "A run, 3 runs: 4 to 31 s each on 4 vCPUs (AMD EPYC), summing to 43 s.", "Together these used 42 vCPU-hours."]}}